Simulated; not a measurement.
{"formula": "Cs2Mo3O(PO4)(P2O7)2", "space_group": "P2_1/m", "property": "Bader charges", "method": {"name": "r²SCAN+U (U = 2.7 eV on Mo), with Bader's analysis of the density", "program": "our DFT code", "known_error": "In our tests on over 100 crystals, our DFT code's and VASP's mean charges of an element differed by 0.01 e in the median, and by about 0.3 e at most, in perchlorates, where our DFT code's match a calculation with all the electrons."}, "notes": ["Sites are numbered by element in the order of the structure's list, and are given only where an element's atoms differ by 0.05 e or more.", "A Bader charge is not an oxidation state: in a salt it's usually smaller, and in an alloy it also counts how the atoms share the space.", "Our own script averages the atoms' charges, and gives any maximum of the density on a bond between two like atoms of a non-metal or metalloid to those atoms.", "The remaining notes are on the crystal's structure and ground state.", "The gap in r²SCAN+U may be too narrow, but a U on Mo or W can also open a gap in a crystal that is really a metal.", "r²SCAN+U can choose the wrong magnetic order, or give one to a crystal that really has none."], "values": {"mean_charges_e": {"Cs": 0.93, "Mo": 2.37, "P": 3.89, "O": -1.5}, "charges_of_unlike_sites_e": {"Mo1": 2.18, "Mo2": 2.46, "O1": -1.53, "O2": -1.52, "O3": -0.98, "O4": -1.5, "O5": -1.5, "O6": -1.54, "O7": -1.5, "O8": -1.6, "O9": -1.51, "O10": -1.5, "O11": -1.54}, "mean_basin_volumes_Å3": {"Cs": 37.7, "Mo": 11.4, "P": 2.8, "O": 16.3}}, "structure": {"cell": {"a": 6.503, "b": 14.585, "c": 9.788, "beta": 105.45}, "sites": [["Cs", "2a", 0, 0, 0], ["Cs", "2e", 0.0474, 0.25, 0.3643], ["Mo", "2e", 0.3745, 0.25, 0.0335], ["Mo", "4f", 0.2818, 0.6266, 0.3569], ["P", "2e", 0.8331, 0.25, 0.9466], ["P", "4f", 0.2661, 0.1017, 0.7349], ["P", "4f", 0.4917, 0.5663, 0.7101], ["O", "2e", 0.06, 0.25, 0.0429], ["O", "2e", 0.6964, 0.25, 0.051], ["O", "2e", 0.7362, 0.25, 0.605], ["O", "4f", 0.0328, 0.0957, 0.6519], ["O", "4f", 0.2096, 0.6629, 0.1465], ["O", "4f", 0.2991, 0.1492, 0.8745], ["O", "4f", 0.3176, 0.0073, 0.3005], ["O", "4f", 0.3454, 0.5023, 0.7805], ["O", "4f", 0.3485, 0.5928, 0.567], ["O", "4f", 0.3955, 0.1363, 0.6359], ["O", "4f", 0.4341, 0.1459, 0.1934]], "relaxed_in": "r²SCAN+U (U = 2.7 eV on Mo)", "starting_structure": "a calculated one from the Materials Project"}, "ground_state": {"method": "r²SCAN+U", "program": "our DFT code", "energy_above_hull_meV_per_atom": 6, "magnetic_order": "antiferromagnetic"}, "notes_on_the_results": {"notes": ["The basins leave out 3% of the cell, where the density is under 0.001 electrons per bohr³."]}, "run_times": {"this_property": ["Our DFT code, r²SCAN+U single point with Bader charges (116 atoms, 24 k-points, spin-polarised): 5.0 min on 32 vCPUs (AMD EPYC)."]}}